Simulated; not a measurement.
{"formula": "CaMg4Ag2", "space_group": "P4_2/mnm", "property": "optical response and colour of a metal", "method": {"name": "r²SCAN", "program": "dft", "known_error": "In our tests on 21 metals, its reflectance near 633 nm missed the measured one by 4 percentage points in the median, but by 19 to 28 in copper, TiN and AuAl₂, and in an earlier test by 38 in VN."}, "notes": ["The spectrum is that of independent particles, without local fields or spin–orbit coupling. The free electrons' damping isn't calculated, but taken as 0.1 eV. The transitions between bands are smeared by 0.1 eV, and their lifetimes, which would smooth peaks and dips, are left out.", "A reflectance is a flat surface's at normal incidence, and the colour is that of its mirror reflection in daylight. They and ε are means over polarisations. The film is free-standing and has that mean ε, and the sunlight is AM1.5G. The sphere is far smaller than the wavelength, and a value for a range is a mean over photon energy.", "r²SCAN puts the filled d bands of Ag too high, so any transitions from them begin too low, in a true metal by some tenths of an eV.", "The lowest plasmon is taken as the first energy at which ε₁ rises through zero with an ε₂ under 2, or under 5 if that zero is sharp. The strongest peak of energy loss can lie far higher. Over 8 eV ε₁ often grazes zero, so the plasmon can be many eV wide, and another zero could have counted. Its energy hasn't been tested against measurement."], "values": {"unscreened_plasma_energy_of_free_electrons_eV": 5.49, "least_unscreened_plasma_energy_over_polarisations_eV": 5.23, "polarisation_of_plasmon_and_onset": "along c", "lowest_plasmon_eV": 9.41, "interband_onset_eV": null, "reflectance_percent": {"450 nm": 79, "550 nm": 79, "633 nm": 78, "650 nm": 78}, "permittivity_at_633_nm": {"ε1": -19, "ε2": 14}, "interband_ε2": {"0.5 eV": 79, "0.75 eV": 47, "1 eV": 41, "1.25 eV": 27, "1.5 eV": 22, "2 eV": 13, "3 eV": 3.8, "5 eV": 2.2}, "plasmonic_quality_−ε1/ε2_at_633_nm": 1.3, "colour_CIELAB": {"L*": 91, "a*": 0, "b*": 0, "C*": 0}, "sunlight_absorbed_by_an_opaque_piece_percent": 21, "daylight_through_a_10_nm_film_percent": 29, "width_of_hyperbolic_range_eV": 0.0, "absorption_of_a_small_sphere_in_water_um2_per_um3": {"400 to 700 nm": 16, "700 to 1350 nm": 3.1}, "mean_interband_ε2_from_800_to_2500_nm": 40}, "structure": {"cell": {"a": 8.262, "c": 4.66}, "sites": [["Ca", "2a", 0, 0, 0], ["Mg", "8i", 0.1559, 0.593, 0], ["Ag", "4f", 0.2749, 0.2749, 0]], "relaxed_in": "r²SCAN", "starting_structure": "a calculated one from the Alexandria database"}, "ground_state": {"method": "r²SCAN", "program": "dft", "energy_above_hull_meV_per_atom": 8, "magnetic_order": "none"}, "notes_on_the_results": {"notes": ["The free electrons' plasma energy is 5.49 eV (5.2 across c and 6.0 along c). The plasmon is given for light polarised along c, where the crystal conducts best. With the transitions between bands, the lowest plasmon lies at 9.41 eV, where that polarisation's ε₁ rises through zero and ε₂, with the free electrons' part, is 0.68.", "For light polarised along c, the ε₂ of the transitions between bands is already over 1 at 0.3 eV, the lowest energy that is looked at, so no onset is given. A clear window, in which it stays under 1 just above the plasmon, is looked for only where the plasmon lies under 5 eV.", "At 633 nm, depending on the polarisation, it reflects 76% across c and 82% along c, a contrast of 6 points.", "Between 0.5 and 5 eV, a small sphere of it in water absorbs with its most prominent peak at 4.72 eV, where its cross-section for each volume is 191 μm² per μm³ and ε is −2.8 + 2.2i for the polarisation that absorbs most. The sphere's plasmon needs ε₁ near −3.5 and a small ε₂."]}, "run_times": {"this_property": ["r²SCAN single point with independent-particle optics (14 atoms, 180 k-points, 45-point k-mesh for the optics, 190 bands, k·p interpolation between the k-points): 1.9 min on 4 vCPUs (AMD EPYC)."]}}